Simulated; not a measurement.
{"formula": "MgRhF6", "space_group": "C2/m", "property": "orbital make-up of the electronic states", "method": {"name": "r²SCAN+rVV10, with Löwdin's projections of the states", "program": "our DFT code", "known_error": "In our tests on 61 crystals, our DFT code and VASP agreed within 0.05 eV on a centre and 1 point on a share nine times in ten, but another choice of orbitals often changes a share by 10 to 60% of itself, and typically moves a centre by 0.1 eV, or by 0.3 for an early metal's d and 0.7 for a metal's p."}, "notes": ["Our DFT code projects the states on free atoms' orbitals, made orthogonal by Löwdin's method, and our own script averages over energy, so counts and shares are approximate.", "A shell's centre is the mean energy of the middle 80% of its filled states, over all its element's atoms, and its marks are the means around their 10% and 90% points. Its count includes its share of the bonds, so a formally empty shell has one too.", "What a shell has below the lowest energy that is counted, as in the 2s bands of N, O and F, is left out, so its count can be short.", "Energies are from the valence-band top, and states are counted down to −12 eV. A shell may have gaps between its marks, so its centre is a mean and needn't be a level. Weight in a distant band can pull a mark far out, and the centre too.", "The shares of the highest filled and the lowest empty state are means over any states that are degenerate with them. Those within 0.3 eV can differ, since a flatter band nearby can outweigh that state.", "The rest of the states lies in shells that aren't named, such as most elements' outer s, or in no orbital, as between the atoms. Most metals' empty p shells aren't projected on, so their neighbours' counts and shares take in part of that weight.", "The remaining notes are on the crystal's structure and ground state.", "Without a U, the gap in r²SCAN+rVV10 of a compound with moments on an open d shell can be several times too narrow.", "r²SCAN+rVV10 can choose the wrong magnetic order, or give one to a crystal that really has none."], "caution": "The crystal's structure or ground state is in some doubt; see the notes after the results.", "structure": {"cell": {"a": 4.914, "b": 8.176, "c": 4.915, "beta": 103.54}, "sites": [["Mg", "2a", 0, 0, 0], ["Rh", "2d", 0, 0.5, 0.5], ["F", "4i", 0.2491, 0, 0.7386], ["F", "8j", 0.2378, 0.3476, 0.7469]], "relaxed_in": "r²SCAN+rVV10", "starting_structure": "a calculated one from the Alexandria database"}, "values": {"filled_shells": {"Rh 4d": {"electrons_per_atom": 6.6, "centre_eV": -3.26, "lower_mark_eV": -6.5, "upper_mark_eV": -0.2}, "F 2p": {"electrons_per_atom": 5.6, "centre_eV": -3.74, "lower_mark_eV": -5.9, "upper_mark_eV": -2.0}}, "shares_within_0.3_eV_of_the_valence_band_top_percent": {"Rh 4d": 61, "F 2p": 38, "the rest": 2}, "shares_within_0.3_eV_of_the_conduction_band_bottom_percent": {"Rh 4d": 67, "F 2p": 32, "the rest": 1}, "shares_of_the_highest_filled_state_percent": {"Rh 4d": 60, "F 2p": 38, "the rest": 1}, "shares_of_the_lowest_empty_state_percent": {"Rh 4d": 67, "F 2p": 32, "the rest": 1}, "other_spins_edge_below_the_valence_band_top_eV": 0.23, "other_spins_edge_above_the_conduction_band_bottom_eV": 2.08, "top_and_bottom_have_opposite_spins": false}, "ground_state": {"method": "r²SCAN+rVV10", "program": "our DFT code", "energy_above_hull_meV_per_atom": 47, "magnetic_order": "ferromagnetic", "kind_of_order_is_decided_in_this_method": false}, "notes_on_the_results": {"notes": ["The remaining notes are on the crystal's structure and ground state.", "The crystal lies 47 meV per atom above another structure of this formula, one from the Materials Project in space group R-3.", "The magnetic order is undecided, since an order that lay near or below parallel spins in rougher runs has no final run on this structure.", "A distortion to a lower symmetry strains the crystal by up to 0.8% and shifts atoms by up to 0.01 Å, which is averaged out in the structure that is given.", "The ground state leaves out spin–orbit coupling, which is strong on Rh, and can change or remove the moments, and with them the order and any gap."]}, "run_times": {"this_property": ["Our DFT code, r²SCAN+rVV10 single point with density of states (16 atoms, 175 k-points, 1,040-point k-mesh for the density of states, spin-polarised): 1.7 min on 16 vCPUs (AMD EPYC)."]}}